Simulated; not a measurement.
{"formula": "TmPO4", "space_group": "I4_1/amd", "property": "the optical frequencies, with the atoms that move in each", "method": {"name": "lattice dynamics at Γ, starting from the crystal as relaxed in vdW-DF2", "program": "VASP 6.6.1", "run_in": "vdW-DF2", "as_run": ["VASP calculated the vibrations at Γ from displacements in vdW-DF2, for the relaxed crystal."], "in_general": "The harmonic frequencies at the zone centre of the primitive cell are calculated in the ground state's own method and magnetic order, for a metal or an insulator. They leave out the longitudinal shift, anharmonicity and the rest of the zone, so they can't show that a crystal is stable. Against 15 or more crystals' measurements, r²SCAN's and HSE06's highest frequency was typically 2 or 3% off, more if soft. Our DFT code gives the force constants, or VASP the forces on displaced atoms, from which our own scripts take them. The scripts impose the crystal's symmetry and the acoustic sum rule, and find the modes.", "caveats": ["Our PAW files hold the 4f electrons of Tm in the core, as those of a trivalent ion, so its 4f moments and levels are left out unless a method treats that shell by name."]}, "notes": ["VASP calculated the vibrations at Γ from displacements in vdW-DF2, for the relaxed crystal."], "values": {"lowest_optical_vibration_at_Γ_in_cm⁻¹": 120, "highest_vibration_at_Γ_without_the_longitudinal_shift_in_cm⁻¹": 972}, "structure": {"origin_choice": 2, "cell": {"a": 6.936, "c": 6.106}, "sites": [["Tm", "4a", 0, 0.75, 0.125], ["P", "4b", 0, 0.25, 0.375], ["O", "16h", 0, 0.0745, 0.2137]], "relaxed_in": "vdW-DF2", "starting_structure": "a measured one from the Crystallography Open Database"}, "notes_on_the_results": {"notes": ["Optical vibrations at Γ in cm⁻¹, each with the element that has the largest share of its kinetic energy: 120 (100% O), 127 (×2, 83% Tm), 132 (96% Tm), 179 (×2, 81% O), 190 (×2, 48% O), 230 (100% O), 245 (55% O), 286 (×2, 72% O), 300 (67% O), 309 (100% O), 325 (×2, 97% O), 400 (100% O), 462 (100% O), 487 (×2, 72% O), 532 (100% O), 547 (×2, 79% O), 605 (65% O), 631 (70% O), 901 (×2, 58% O), 908 (100% O), 923 (100% O), 934 (×2, 59% O), 969 (55% O), 972 (61% O). In a polar crystal these are the transverse frequencies.", "Each element's frequency in cm⁻¹, if one of its atoms moved in every primitive cell, all in step, with the other atoms held, as a root mean square over sites and directions: Tm 144, P 680 and O 555. The root mean square of all the frequencies at Γ, with the three acoustic ones as zero, is 535 cm⁻¹."]}, "run_times": {"this_calculation": ["VASP, vdW-DF2 forces in one displaced cell for Γ phonons, 8 runs (12 atoms, 4×4×4 k-mesh): 45 s to 1.9 min each on 16 vCPUs, summing to 9.4 min."]}}